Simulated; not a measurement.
{"property": "adsorption energy", "adsorbate": "WCl5", "adsorbate_name": "tungsten pentachloride", "adsorbate_formula": "Cl5W", "surface": "bare Ti(0001)", "series": ["Adsorption of compounds of W on bare Ti(0001), changing the ligands", "Adsorption of the compounds MCl5 on bare Ti(0001), changing the central atom M", "Adsorption of WCl5 on the close-packed faces of bare metals, changing the metal"], "definition": "The energy of the slab with one adsorbate, less those of the relaxed clean slab and the free adsorbate, so that a negative one means binding. It has no zero-point, thermal or spin–orbit term.", "method": "Plane-wave PAW DFT, with a dipole correction and Gaussian smearing of 0.2 eV, extrapolated to none. r²SCAN+rVV10 relaxed the slabs at a cutoff of 570 eV with a shifted 2×2 mesh, and their energies are single points with a Γ-centred 3×3 mesh. rev-vdW-DF2 and vdW-DF2 each relaxed the lowest structure and its references again, with no search of its own (so a looser form may be lower in it) and with the slab scaled to its own lattice, at 510 eV (570 for vdW-DF2). The free adsorbate is in a box, at Γ with 0.01 eV of smearing. The DFT code's cutoffs are the middle of a smooth edge, and its single points have its search for lower electronic states. Its runs with the adsorbate are spin-polarised, with a free moment.", "slab": "The slab was cut from the bulk crystal, with 4 atomic layers. The lowest 2 are held at the bulk's places. Its cell has 64 Ti, and one adsorbate on one side, which is 0.84 per nm².", "search": "The learned potential PET-MAD with D3, the learned potential PET-OMat with D3 and another learned potential proposed poses from 288 starts and 96 further moves. DFT took a few steps in 12 trials, and went on to relax 6. The search was for the whole molecule, and didn't look for its reactions, whose products may lie much lower. Starts were put in contact, so a barrier may lie between the gas and a structure here.", "known_errors": "Against 16 measured energies of NH₃ and small organic molecules on Cu, Ag, Au and Pt, r²SCAN+rVV10 failed our check. It missed them by 0.22 eV on average (31% of their mean), always binding too strongly, and changes between like cases by 0.22 eV (42%). The other methods' errors in the energies were 11% in rev-vdW-DF2, 34% in vdW-DF2 and 55% in RPBE (4 cases). None of those adsorbates had Cl or W. Against the RPA on its own structures, on Cu, Ru, Mo and TiN, r²SCAN+rVV10 bound molecules more strongly by 0.42 eV on average (44%, in 38 cases), and atoms and radicals by 0.45 eV (12%, in 17). rev-vdW-DF2 did so by 21% and 13%. In 70 random cases, two searches that were at least as thorough as this one differed by over 0.05 eV in five (by up to 1.2 eV, or about 50%), and in a sixth only one of them found a minimum with the molecule whole. So a lower structure is missed in a few per cent or more. In 25 cases, 1.3 to 2 times the area moved the energy by 0.02 eV on average (1%), and 0.19 at most. On ten metallic faces two more held layers moved CO's and O's energies by 0.06 eV on average (2%), and by 0.13 at most.", "notes": ["This slab's lowest state is magnetic in r²SCAN+rVV10, and more weakly so in RPBE, which wasn't checked against a measurement.", "That magnetism lowers the clean slab by 3.4 eV in r²SCAN+rVV10, which is probably much exaggerated."], "doubts": ["Some of these results are doubtful; see the notes after them."], "adsorption_energy_eV": {"r²SCAN+rVV10": -8.02, "rev-vdW-DF2": -8.11, "vdW-DF2": -6.7}, "agreement": "The 3 functionals agree on the sign. They span 1.41 eV, or 18% of r²SCAN+rVV10's value.", "lower_product_from_another_start": {"about": "So in r²SCAN+rVV10 the whole adsorbate is at best metastable. The barrier to this wasn't calculated and may be high, and other products may lie lower.", "binding": "It is split into Cl4W (bonded to the surface's Ti) and Cl (bonded to the surface's Ti). Within the adsorbate 1 W–Cl bond opened.", "energy_from_the_same_zero_eV": {"r²SCAN+rVV10": -9.53, "rev-vdW-DF2": -9.76, "vdW-DF2": -8.24}}, "log10_of_the_desorption_rate_per_s": {"about": "Only an estimate, which takes the binding energy for the barrier. Its prefactor of 1e16 per second is assumed, and could be off by two or three powers of ten. Each 0.1 eV of error in the energy is about another, and r²SCAN+rVV10 mostly binds too strongly, so the true rate is probably higher, and may lie outside the range. A reaction may come first.", "150 °C": {"r²SCAN+rVV10": -80, "range_over_the_functionals": [-81, -64]}, "300 °C": {"r²SCAN+rVV10": -55, "range_over_the_functionals": [-55, -43]}}, "in_r²SCAN+rVV10": {"geometry": {"about": "A bond here is a distance within 0.4 Å of the sum of two covalent radii, or 0.3 Å with H.", "binding": "Its W is bonded to 3 Ti of the surface; 3 of its Cl are each bonded to 3 Ti of the surface; 1 of its Cl is bonded to 2 Ti of the surface.", "bonds_to_the_surface": {"adsorbate W (which had bonds to 5 Cl) to surface Ti": {"ang": [2.54, 2.67, 2.68], "bond_index_ICOBI": [0.93, 0.65, 0.69]}, "adsorbate Cl (which had bonds to 1 W) to surface Ti": {"ang": [2.45, 2.46, 2.52, 2.54, 2.54, 2.56, 2.57, 2.58, 2.58, 2.6, 2.66], "bond_index_ICOBI": [0.34, 0.36, 0.27, 0.27, 0.27, 0.22, 0.23, 0.21, 0.24, 0.21, 0.21]}}, "height_of_its_lowest_Cl_over_the_outermost_Ti_ang": 1.8, "its_most_changed_bonds_free_and_adsorbed_ang": {"W–Cl": [[2.225, 2.575], [2.31, 2.614], [2.234, 2.484], [2.309, 2.506]]}, "largest_move_in_the_slab_but_for_H_ang": {"Ti": 0.39}, "shortest_distance_to_its_periodic_images_ang": 6.67}, "parts_of_the_energy_eV": {"straining_the_slab": 0.51, "straining_the_adsorbate": 3.34, "joining_the_two_in_those_shapes": -11.87}, "rVV10's_term_within_the_whole_eV": -0.77, "bader_charges_e": {"warning": "Some basins in these runs were ill defined or lay off the nuclei, so these charges are less sure than usual.", "net_on_the_adsorbate's_atoms": -3.14, "at_its_closest_bonds_before_and_after": {"adsorbate W (which had bonds to 5 Cl)": [2.25, 0.47], "adsorbate Cl (which had bonds to 1 W)": [-0.49, -0.75], "surface Ti": [-0.14, 0.19]}}, "dipole_of_the_free_adsorbate_debye": 0.58, "work_function_clean_and_covered_eV": [4.06, 4.92], "d_band_centre_of_the_clean_site_from_the_fermi_level_eV": {"Ti": 1.1}, "moments_muB": {"free_adsorbate": 1.0, "clean_slab": 0.57, "slab_with_the_adsorbate": 6.45, "of_which_on_the_adsorbate_by_hirshfeld": -0.15, "sum_of_the_slab's_atoms'_sizes_clean_and_covered": [64.8, 53.2]}, "vibrations": {"about": "Harmonic and unscaled. The slab is fixed but for atoms bonded to the adsorbate (unless 6.5 or more times as heavy as their partner), so some modes are partly the slab's. The zero-point change is with all of it fixed. The adsorbed list has only modes with over 12% of their kinetic energy on the adsorbate, so it may lack the Ti–W stretching against the surface, in which mostly the slab's lighter atom moves. Modes against the surface are rough, and those under 100 cm⁻¹ aren't listed.", "free_per_cm": [420, 410, 390, 362, 335, 188, 169, 166, 143, 108], "adsorbed_per_cm": [315, 303, 299, 289, 282, 275, 258, 242, 239, 231, 227, 221, 218, 212, 208, 206, 199, 195, 186, 184, 181, 176, 168, 166, 160, 157, 153, 150, 147, 145, 138, 133, 131, 127, 112, 103], "change_of_zero_point_energy_on_adsorption_eV": 0.02}, "other_relaxed_structures": [{"binding": "Its W is bonded to 3 Ti of the surface; 4 of its Cl are each bonded to 3 Ti of the surface.", "closest_bonds": ["adsorbate W (which had bonds to 5 Cl) to surface Ti, 2.52 Å", "adsorbate W (which had bonds to 5 Cl) to surface Ti, 2.67 Å"], "energy_from_the_same_zero_eV": -7.96}, {"binding": "Its W is bonded to 4 Ti of the surface; 4 of its Cl are each bonded to 3 Ti of the surface.", "closest_bonds": ["adsorbate W (which had bonds to 5 Cl) to surface Ti, 2.56 Å", "adsorbate W (which had bonds to 5 Cl) to surface Ti, 2.56 Å"], "energy_from_the_same_zero_eV": -7.84}], "structure": {"about": "In Å, from the slab's nearest atom, with z along the outward normal.", "cell_ang": [[11.71, 0.0, 0.0], [-5.855, 10.141, 0.0], [0.0, 0.0, 28.0]], "adsorbate": ["W 2.65 -1.10 1.82", "Cl 0.08 -1.52 1.92", "Cl 2.82 1.47 1.73", "Cl 5.13 -1.14 2.17", "Cl 2.44 -0.94 4.20", "Cl 2.76 -3.57 1.93"], "nearest_atoms_of_the_slab": ["Ti 0.00 0.00 0.00", "Ti 5.71 0.00 0.07", "Ti 2.85 -5.15 -0.03", "Ti 1.34 2.57 -0.01", "Ti 4.33 2.54 -0.01", "Ti 2.78 0.07 -0.44", "Ti 1.43 -2.60 -0.03", "Ti 4.24 -2.48 0.15", "Ti -1.47 -2.50 -0.02", "Ti 7.25 -2.55 -0.12", "Ti -0.14 -5.14 -0.07"]}}, "as_the_other_functionals_relaxed_it": {"rev-vdW-DF2": {"lattice_longer_by_percent": -0.4, "bond_from_its_W_to_Ti_ang": 2.54}, "vdW-DF2": {"lattice_longer_by_percent": 1.6, "binding": "Its W is bonded to 4 Ti of the surface; 1 of its Cl is bonded to 2 Ti of the surface; 3 of its Cl are each bonded to 3 Ti of the surface.", "bond_from_its_W_to_Ti_ang": 2.59}}, "orbital_levels_from_the_vacuum_eV": {"about": "An empty level within 1.2 eV of the vacuum is left out.", "r²SCAN+rVV10": {"free_adsorbate": {"highest_filled": -5.87, "lowest_empty": -5.34}}}, "notes_on_the_results": {"doubts": ["In rev-vdW-DF2, the DFT code gave the warning unconfirmed_state for the slab with the adsorbate.", "In rev-vdW-DF2, the DFT code gave the warning unconfirmed_state for the clean slab."]}, "runs_below": "They are those on the slab with its adsorbate, and any that ran out of memory. The references' had like inputs, and are left out with their warnings. The first steps were stopped after six on purpose, which the DFT code can call a failure.", "run_times": ["relaxations with a learned potential, and not DFT (70 atoms): 36 s on one shared H100.", "search for poses with the learned potential PET-MAD-S 1.6.0 and D3 (70 atoms): 637 s on 16 vCPUs (AMD EPYC).", "search for poses with the learned potential PET-OMat-S 1.0.0 and D3 (70 atoms): 469 s on 16 vCPUs (AMD EPYC).", "run in the DFT code that needed more memory, 11 runs: 234 to 1,029 s each on 8 vCPUs (AMD EPYC, Intel Xeon).", "r²SCAN+rVV10 first steps from several poses in the DFT code, 4 runs (70 atoms): 880 to 1,908 s each on 16 vCPUs (AMD EPYC, Intel Xeon).", "r²SCAN+rVV10 relaxation, 4 runs (70 atoms): 207 to 384 s each on 16 vCPUs (Intel Xeon).", "r²SCAN+rVV10 forces at displaced structures, for vibrations, in the DFT code (70 atoms): 11,166 s on 16 vCPUs (AMD EPYC).", "run in the DFT code that needed more memory: 876 s on 16 vCPUs (AMD EPYC).", "r²SCAN+rVV10 single point (70 atoms): 622 s on 32 vCPUs (AMD EPYC).", "r²SCAN+rVV10 single point, 3 runs (70 atoms): 632 to 1,228 s each on 16 vCPUs (AMD EPYC, Intel Xeon).", "rev-vdW-DF2 relaxation, 2 runs (70 atoms): 801 to 1,126 s each on 8 vCPUs (AMD EPYC).", "rev-vdW-DF2 single point, 2 runs (70 atoms): 2,239 to 2,425 s each on 16 vCPUs (Intel Xeon).", "vdW-DF2 relaxation, 2 runs (70 atoms): 444 to 561 s each on 16 vCPUs (AMD EPYC).", "vdW-DF2 single point, 2 runs (70 atoms): 1,120 to 1,378 s each on 16 vCPUs (Intel Xeon)."]}